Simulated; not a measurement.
{"solid": "Al3Ti", "about": "A candidate conductor for atomic layer deposition. It was relaxed from a database's structure, with no shaking. No other forms were searched, so this needn't be the lowest or the usual one.", "method": "Plane-wave PAW DFT, with no Hubbard U or spin–orbit coupling. rev-vdW-DF2 made the structures, and the other functionals are single points on those. Each energy had a search for lower electronic states, and is extrapolated to no smearing. optB88-vdW is close kin to rev-vdW-DF2, so their agreement shows little, and RPBE has no dispersion, which leaves layered and molecular crystals strained or unbound. Every functional's thermal terms come from rev-vdW-DF2's harmonic phonons (by phonopy), at a fixed volume, with no electronic, magnetic or configurational entropy. Melting, sublimation and other changes of phase are ignored.", "lab_check": "Against 26 measured enthalpies of formation of silicides and aluminides, the mean absolute error was 0.032 eV an atom (5.9% of the mean size) in rev-vdW-DF2, 0.046 (8.6%) in r²SCAN+rVV10, 0.049 (9.1%) in optB88-vdW and 0.026 (4.8%) in RPBE. In rev-vdW-DF2, 226 differences between them of over 0.1 eV an atom (0.29 on average) were 15% off, and 100% had the right sign. So rev-vdW-DF2 met our pass mark (0.07 eV an atom and 15%, with differences under 50% off and 85% right in sign). Other solids weren't checked.", "formation_in_eV_an_atom": {"from": "solid Al and solid Ti", "static_energy": {"rev-vdW-DF2": -0.403, "r²SCAN+rVV10": -0.441, "optB88-vdW": -0.404, "RPBE": -0.391}, "agreement_on_that": "The methods agree on the sign, and range over 0.05 eV an atom, or 12% of their mean.", "enthalpy_at_298_K": {"rev-vdW-DF2": -0.4, "r²SCAN+rVV10": -0.437, "optB88-vdW": -0.4, "RPBE": -0.387}, "free_energy_at_200_°C": {"rev-vdW-DF2": -0.372, "r²SCAN+rVV10": -0.409, "optB88-vdW": -0.372, "RPBE": -0.359}, "free_energy_at_300_°C": {"rev-vdW-DF2": -0.365, "r²SCAN+rVV10": -0.403, "optB88-vdW": -0.366, "RPBE": -0.353}, "free_energy_at_400_°C": {"rev-vdW-DF2": -0.359, "r²SCAN+rVV10": -0.396, "optB88-vdW": -0.359, "RPBE": -0.346}}, "in_rev-vdW-DF2": {"space_group": "I4/mmm (139)", "volume_in_Å³_an_atom": 15.81, "shortest_distances_in_Å": {"Al–Al": 2.71, "Al–Ti": 2.71}, "structure": {"cell": {"a_Å": 3.833, "b_Å": 3.833, "c_Å": 5.087, "alpha": 112.133, "beta": 112.133, "gamma": 90.0}, "fractional_positions": "Ti 0.0000 0.0000 0.0000; Al 0.5000 0.5000 0.0000; Al 0.7500 0.2500 0.5000; Al 0.2500 0.7500 0.5000"}, "phonons": {"atoms_in_the_supercell": 64, "highest_in_cm⁻¹_with_no_LO–TO_splitting": 372, "zero_point_energy_in_eV_an_atom": 0.046, "entropy_at_298_K_in_J/K_a_mole_of_formula_units": 91.6}}, "relaxed_in_each_other_functional": {"r²SCAN+rVV10": {"volume_changes_by_percent": -1.4}, "optB88-vdW": {"volume_changes_by_percent": 0.6}, "RPBE": {"volume_changes_by_percent": 2.9}}, "run_times": ["rev-vdW-DF2 relaxation of a crystal (4 atoms): 5 s on 16 vCPUs (AMD EPYC).", "rev-vdW-DF2 single point, with a search for lower electronic states (4 atoms): 8 s on 16 vCPUs (AMD EPYC).", "r²SCAN+rVV10 single point, with a search for lower electronic states (4 atoms): 10 s on 16 vCPUs (AMD EPYC).", "optB88-vdW single point, with a search for lower electronic states (4 atoms): 11 s on 16 vCPUs (AMD EPYC).", "RPBE single point, with a search for lower electronic states (4 atoms): 10 s on 16 vCPUs (AMD EPYC).", "rev-vdW-DF2 forces for phonopy's finite displacements, in the DFT code (64 atoms): 205 s on 16 vCPUs (AMD EPYC).", "r²SCAN+rVV10 relaxation of a crystal (4 atoms): 5 s on 16 vCPUs (AMD EPYC).", "optB88-vdW relaxation of a crystal (4 atoms): 7 s on 16 vCPUs (AMD EPYC).", "RPBE relaxation of a crystal (4 atoms): 5 s on 16 vCPUs (AMD EPYC)."]}